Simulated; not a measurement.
{"formula": "GaAl3P4", "space_group": "P-43m", "property": "Seebeck coefficient against doping and temperature", "of": {"carriers": "electrons"}, "method": {"name": "Boltzmann equation at a constant relaxation time, on r²SCAN's bands with spin–orbit coupling", "program": "The DFT code and BoltzTraP2 26.3.1"}, "notes": ["BoltzTraP2 interpolated the bands from 151 k-points that symmetry leaves distinct, and misses further points near the edges by about 1 meV.", "Each mass is that of one parabolic band with as many electrons and the same conductivity or Seebeck coefficient.", "While one sign of carrier conducts, the coefficient depends on how the relaxation time changes with energy, and not on its length. The second set of values has scattering in proportion to the density of states, which in doped crystals missed measurements by more, nearly always falling short, and sometimes had the wrong sign.", "Doping only moves the Fermi level in the static crystal's bands, which is crude at 10²¹ per cm³. Phonon drag and polarons are left out, and whether the crystal can be so doped or so heated isn't calculated.", "The remaining notes are on the crystal's structure and ground state.", "The gap in r²SCAN is typically 20 to 30% too narrow, by our tests."], "caution": "Some of these results are doubtful; see the notes after them.", "values": {"net_doping_per_cm3": [1e+18, 1e+19, 1e+20, 1e+21], "seebeck_coefficient_microvolt_per_K": {"300 K": [-520, -323, -139, -38], "600 K": [-607, -409, -217, -74], "900 K": [-661, -463, -268, -107]}, "seebeck_coefficient_with_scattering_by_density_of_states_microvolt_per_K": {"300 K": [-485, -289, -108, -20], "600 K": [-562, -365, -174, -42], "900 K": [-610, -412, -218, -65]}, "conductivity_over_relaxation_time_1e18_per_ohm_m_s": {"300 K": [0.047, 0.48, 5.1, 55], "600 K": [0.051, 0.51, 5.2, 55], "900 K": [0.053, 0.53, 5.3, 55]}, "undoped_seebeck_coefficient_microvolt_per_K": {"900 K": -91}, "undoped_seebeck_coefficient_with_scattering_by_density_of_states_microvolt_per_K": {"900 K": -538}, "undoped_conductivity_over_relaxation_time_1e18_per_ohm_m_s": {"900 K": 9.5e-05}, "undoped_carriers_of_each_sign_per_cm3": {"900 K": 1000000000000000.0}, "fermi_level_above_the_conduction_band_bottom_eV": {"300 K": [-0.09, -0.03, 0.05, 0.31], "600 K": [-0.24, -0.11, 0.02, 0.3], "900 K": [-0.4, -0.22, -0.02, 0.29]}, "conductivity_mass_in_electron_masses": {"300 K": [0.59, 0.59, 0.56, 0.51], "600 K": [0.55, 0.55, 0.54, 0.51], "900 K": [0.53, 0.53, 0.53, 0.52]}, "seebeck_mass_in_electron_masses": {"300 K": [1.2, 1.2, 1.2, 1.3], "600 K": [1.2, 1.2, 1.2, 1.3], "900 K": [1.2, 1.2, 1.2, 1.3]}, "highest_power_factor_over_relaxation_time_1e10_W_per_m_K2_s": {"300 K": 9.9, "600 K": 31, "900 K": 62}, "doping_at_that_power_factor_per_cm3": {"300 K": 1e+20, "600 K": 5e+20, "900 K": 1e+21}, "seebeck_coefficient_at_that_power_factor_microvolt_per_K": {"300 K": -121, "600 K": -104, "900 K": -107}, "gap_of_these_bands_eV": 1.91}, "structure": {"cell": {"a": 5.474}, "sites": [["Ga", "1a", 0, 0, 0], ["Al", "3c", 0, 0.5, 0.5], ["P", "4e", 0.2502, 0.2502, 0.2502]], "relaxed_in": "r²SCAN", "starting_structure": "an ordered model of a disordered alloy, made by putting other elements into a structure from the Materials Project or the Crystallography Open Database and relaxing it with the learned potential PET-OMat"}, "ground_state": {"method": "r²SCAN", "program": "dft", "energy_above_hull_meV_per_atom": 3, "magnetic_order": "none"}, "notes_on_the_results": {"notes": ["The bands have a gap of 1.91 eV, against a gap of 1.94 eV without spin–orbit coupling.", "Within 0.3 eV of their bottom, the conduction bands have minima at Γ (one valley, shared by 3 bands), at Γ (one valley, 0.08 eV higher) and at R (one valley, 0.23 eV higher). Valleys with a barrier of under 15 meV between them count as one.", "The undoped values hang on the gap, and the coefficient above all on the assumption that electrons and holes have the same relaxation time. At 900 K they hold only for a perfect crystal, since a real one's defects can outnumber so few carriers. At 900 K the coefficient can be tens of μV/K off, since the sums count no state over 18 kT from the Fermi level. At 300 and 600 K the gap is too wide for the sums to give them.", "The highest power factor is sought among the dopings of 10¹⁷ to 10²¹ per cm³ that give the coefficient the carriers' own sign, and leave the Fermi level within 0.5 eV of the gap. At 900 K it is still rising at one of those limits."], "on_the_method": {"known_error": "In our only tests with gaps over 1 eV in r²SCAN, on three oxides and TiCoSb, whose gaps reach 2.2 eV, it fell short of all 14 measured coefficients, typically by a third."}}, "run_times": {"this_property": ["r²SCAN+SOC single point with band energies, 4 runs (8 atoms, 54 k-points): from 7 s (bands at 7 k-points) to 84 s (bands at 77 k-points) on 4 vCPUs, summing to 2.0 min.", "BoltzTraP2, band interpolation and Boltzmann transport (8 atoms, 28 bands, 151 irreducible k-points): 16 s on 4 vCPUs (AMD EPYC).", "BoltzTraP2, band interpolation and search for valleys (8 atoms, 28 bands, 151 irreducible k-points): 13 s on 4 vCPUs (AMD EPYC).", "Together these used 10 vCPU-minutes."]}}